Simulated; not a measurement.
{"formula": "RbNiVO4", "space_group": "R-3", "property": "Bader charges", "method": {"name": "r²SCAN+U (U = 2.4 eV on Ni and 1 eV on V), with Bader's analysis of the density", "program": "our DFT code", "known_error": "In our tests on over 100 crystals, our DFT code's and VASP's mean charges of an element differed by 0.01 e in the median, and by about 0.3 e at most, in perchlorates, where our DFT code's match a calculation with all the electrons."}, "notes": ["A Bader charge is not an oxidation state: in a salt it's usually smaller, and in an alloy it also counts how the atoms share the space.", "Our own script averages the atoms' charges, and gives any maximum of the density on a bond between two like atoms of a non-metal or metalloid to those atoms.", "The remaining notes are on the crystal's structure and ground state.", "In our tests on oxides of divalent Mn or Ni, the gap in r²SCAN with a U was mostly too narrow, by up to 1.8 eV.", "r²SCAN+U can choose the wrong magnetic order, or give one to a crystal that really has none."], "values": {"mean_charges_e": {"Rb": 0.87, "Ni": 1.39, "V": 2.26, "O": -1.13}, "mean_basin_volumes_Å3": {"Rb": 26.1, "Ni": 8.6, "V": 7.4, "O": 14.9}}, "structure": {"cell": {"a": 5.057, "c": 29.669}, "sites": [["Rb", "6c", 0, 0, 0.2124], ["Ni", "6c", 0, 0, 0.3345], ["V", "6c", 0, 0, 0.0577], ["O", "6c", 0, 0, 0.1146], ["O", "18f", 0.0051, 0.3435, 0.6273]], "relaxed_in": "r²SCAN+U (U = 2.4 eV on Ni and 1 eV on V)", "starting_structure": "a guess, made by putting other elements into another crystal's structure, and relaxing or resizing it with learned potentials"}, "ground_state": {"method": "r²SCAN+U", "program": "our DFT code", "energy_above_hull_meV_per_atom": 0, "magnetic_order": "antiferromagnetic"}, "notes_on_the_results": {"notes": ["The basins leave out 7% of the cell, where the density is under 0.001 electrons per bohr³."]}, "run_times": {"this_property": ["Our DFT code, r²SCAN+U single point with Bader charges (14 atoms, 242 k-points, spin-polarised): 89 s on 16 vCPUs (Intel Xeon)."]}}